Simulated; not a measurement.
{"formula": "W3Mo", "space_group": "Immm", "property": "phonon-limited electrical resistivity", "method": {"name": "Harmonic phonons and their coupling to the electrons by linear response in PBEsol, with spin–orbit coupling, and then the Boltzmann equation, whose result our own script scales to the converged plasma energy", "program": "dft", "known_error": "In our tests on 16 heavy metals it gave 0.6 to 1.3 times the measured resistivities, and typically 0.85 times."}, "notes": ["W and Mo are ordered here on sites with like surroundings, over which a real sample may mix them at random. The resistivity is the ordered model's. Scattering by disorder is left out, and can far outweigh the phonons', so the disordered alloy's may be many times higher.", "The mesh of phonons stands for a supercell 13 Å wide. The electrons' smearing of 0.4 eV, with which the phonons were calculated, can hide a weak charge-density wave. For the sums over the Fermi surface, the phonons and their coupling were interpolated onto a much denser mesh.", "The resistivity that is given without an axis is the inverse of the conductivity's mean over directions, the mean free path is a mean too, and the plasma energy a root mean square.", "In our tests on 19 superconductors, which were without spin–orbit coupling, λ in PBEsol missed the value inferred from experiment by a factor of 1.4 on average.", "It's in PBEsol since we don't run r²SCAN's linear response with spin–orbit coupling."], "caution": "Some of these results are doubtful; see the notes after them.", "values": {"resistivity_300K_microohm_cm": 5.9, "resistivity_by_axis_300K_microohm_cm": {"a": 5.8, "b": 5.9, "c": 5.9}, "resistivity_rise_300K_percent_per_K": 0.37, "resistivity_77K_microohm_cm": 0.73, "resistivity_of_8nm_wire_along_best_of_three_axes_300K_microohm_cm": 16, "current_weighted_mean_free_path_300K_nm": 16, "drude_lifetime_300K_fs": 17, "electronic_thermal_conductivity_by_wiedemann_franz_300K_W_per_m_K": 130, "plasma_energy_eV": 7.1, "plasma_energy_by_axis_eV": {"a": 7.1, "b": 7.1, "c": 7.1}, "root_mean_square_fermi_speed_1e6_m_per_s": 0.83, "states_of_both_spins_at_fermi_level_per_eV_per_atom": 0.44, "electron_phonon_coupling_lambda": 0.29, "transport_electron_phonon_coupling": 0.27, "phonon_energy_below_which_half_of_the_transport_coupling_lies_meV": 21, "phonon_energy_below_which_half_of_the_resistivity_at_77K_lies_meV": 19}, "structure": {"cell": {"a": 3.164, "b": 4.476, "c": 8.95}, "sites": [["W", "2a", 0, 0, 0], ["W", "4j", 0.5, 0, 0.2501], ["Mo", "2c", 0.5, 0.5, 0]], "relaxed_in": "r²SCAN", "starting_structure": "a calculated one from the Alexandria database"}, "ground_state": {"method": "r²SCAN", "program": "dft", "energy_above_hull_meV_per_atom": 2, "magnetic_order": "none"}, "notes_on_the_results": {"notes": ["The values aren't for the structure given, but for the one to which it relaxes again in PBEsol without spin–orbit coupling, where its volume is 1.6% smaller.", "In μΩ cm, the resistivity is 1207 times the transport coupling, λ_tr, over the square of the plasma energy in eV, times 0.94 for how fully 300 K excites the phonons, and times 0.96 for the rest: the current favours the states that scatter least, and the bands change within kT of the Fermi level. The rise with temperature and the value at 77 K are by Ziman's formula, which at 77 K lay 10 to 80% above the full Boltzmann equation in our tests.", "The wire is a square one along b, the best of three directions at right angles, whose walls scatter every electron diffusely. Wires in other directions may differ: in our two tests on cubic metals, they gave up to 7% more in NiAl, and about twice as much in ReO₃.", "The mean free path isn't scaled to the converged plasma energy, and its convergence with the mesh for the Fermi surface wasn't checked. With an eighth of the points on the mesh for the Fermi surface, the resistivity comes out within 1%, and the wire's differs by under 1%. The full mesh's density of states is within 3% of the converged one. The phonons' own mesh wasn't refined. At q = (0, 0.5, 0.5) and q = (0.5, 0, 0.5) in the reciprocal axes of the cell that is given, where a distortion would double the primitive cell, the phonons are merely interpolated, so an instability there could be missed."]}, "run_times": {"this_property": ["PBEsol single point (4 atoms, 135 k-points): 3 s on 4 vCPUs (AMD EPYC).", "PBEsol relaxation (4 atoms, 648 k-points, 6 steps): 8 s on 4 vCPUs (AMD EPYC).", "PBEsol relaxation (4 atoms, 3,456 k-points, 6 steps): 11 s on 16 vCPUs (AMD EPYC).", "PBEsol+SOC DFPT electron–phonon coupling with its ground state, Boltzmann resistivity and Eliashberg equations (4 atoms, 864 k-points, 32-point q-mesh, 16,384-point fine k- and q-mesh): 1.7 h on 60 vCPUs (Intel Xeon).", "Together these used 100 vCPU-hours."]}}